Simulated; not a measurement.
{"formula": "C10H10Br2Cl4CoN2", "space_group": "P-1", "property": "refractive index and optical absorption", "method": {"name": "r²SCAN+rVV10 by independent particles, moved to HSE06's gap, without excitons, local fields, phonons or spin–orbit coupling", "program": "dft", "known_error": "We have no test on magnets, and in our tests on 54 other crystals with direct gaps over 1.2 eV, it missed the refractive index measured below the gap by 3% on average."}, "notes": ["The onsets share the error of HSE06's gap. In our tests on 44 magnetic insulators of 3d metals, HSE06 missed the measured gap, mostly an edge of absorption, by 0.7 eV on average, and was usually too wide.", "Coordinates of k are in the reciprocal axes of the conventional cell.", "The remaining notes are on the crystal's structure and ground state.", "Without a U, the gap in r²SCAN+rVV10 of a compound with moments on an open d shell can be several times too narrow.", "r²SCAN+rVV10 can choose the wrong magnetic order, or give one to a crystal that really has none."], "caution": "Some of these results are doubtful; see the notes after them.", "structure": {"cell": {"a": 6.754, "b": 8.965, "c": 13.426, "alpha": 86.11, "beta": 84.1, "gamma": 86.61}, "sites": [["N", "2i", 0.0693, 0.3627, 0.1096], ["N", "2i", 0.1556, 0.2805, 0.6008], ["H", "2i", 0.0593, 0.9383, 0.1101], ["H", "2i", 0.0657, 0.1235, 0.3541], ["H", "2i", 0.0759, 0.4767, 0.1108], ["H", "2i", 0.112, 0.594, 0.4001], ["H", "2i", 0.1779, 0.3174, 0.6705], ["H", "2i", 0.2179, 0.629, 0.8206], ["H", "2i", 0.3576, 0.0711, 0.0335], ["H", "2i", 0.3553, 0.3511, 0.0382], ["H", "2i", 0.3704, 0.0464, 0.4347], ["H", "2i", 0.4213, 0.1561, 0.6005], ["Co", "2i", 0.4222, 0.6566, 0.2061], ["C", "2i", 0.0112, 0.673, 0.4405], ["C", "2i", 0.0459, 0.7286, 0.5302], ["C", "2i", 0.0616, 0.0592, 0.1094], ["C", "2i", 0.0964, 0.7023, 0.8501], ["C", "2i", 0.0905, 0.1687, 0.4244], ["C", "2i", 0.1019, 0.8559, 0.8495], ["C", "2i", 0.2283, 0.1328, 0.0671], ["C", "2i", 0.2302, 0.2865, 0.0683], ["C", "2i", 0.2617, 0.1244, 0.4702], ["C", "2i", 0.2921, 0.1823, 0.5596], ["Br", "2i", 0.2806, 0.6634, 0.5883], ["Br", "2i", 0.3369, 0.9463, 0.7957], ["Cl", "2i", 0.2384, 0.3461, 0.816], ["Cl", "2i", 0.2909, 0.6743, 0.058], ["Cl", "2i", 0.2968, 0.8569, 0.291], ["Cl", "2i", 0.3388, 0.4414, 0.2925]], "relaxed_in": "r²SCAN+rVV10", "starting_structure": "a measured one from the Crystallography Open Database"}, "values": {"refractive_index_at_long_wavelengths": 1.73, "electronic_permittivity": 3.01, "refractive_index_at_589_nm": 1.77, "refractive_index_at_589_nm_by_polarisation": {"at 24° from c": 1.71, "at 24° from b": 1.74, "at 18° from a": 1.85}, "birefringence_at_long_wavelengths": 0.126, "birefringence_at_589_nm": 0.137, "abbe_number": 31, "onset_of_direct_absorption_at_1_per_μm_eV": 3.75, "onset_above_band_gap_eV": 0.37, "onset_of_direct_absorption_at_10_per_μm_eV": 5.32, "direct_absorption_at_589_nm_per_μm": 0, "efficiency_of_an_ideal_solar_cell_0.5_μm_thick_by_direct_absorption_percent": 0.7}, "ground_state": {"method": "r²SCAN+rVV10", "program": "dft", "energy_above_hull_meV_per_atom": 209, "magnetic_order": "ferromagnetic", "kind_of_order_is_decided_in_this_method": false}, "notes_on_the_results": {"notes": ["Every transition is moved up by 1.77 eV, which makes the least direct gap 3.39 eV, as in HSE06. That is also its band gap, to within 0.02 eV.", "The transition across r²SCAN+rVV10's least direct gap, at the zone-boundary point k = (0, 0.5, 0), is forbidden or nearly so: its Kane energy 2|p|²/m is under 0.01 eV. The first transition at that point whose mean Kane energy is 1 eV or more lies 2.10 eV higher.", "Direct absorption that is under 1 per μm, but can still matter in a thick piece, begins at the least direct gap of 3.39 eV.", "Some polarisation reaches 1 per μm at 3.45 eV, and at 4.10 eV all of them do, a spread of 0.65 eV. The first polarisation lies at 47° from c and the last at 41° from c, 6° apart. In between, the strongest absorption falls back to 0.04 per μm, at 3.66 eV.", "Up to 10 eV, the mean ε₂, smoothed by 0.1 eV, has 5 peaks, of which the lowest in energy and the most prominent are 0.20 at 4.1 eV, 1.9 at 5.7 eV, 3.0 at 6.6 eV and 3.7 at 8.2 eV.", "The shift exceeds the gap that it corrects, so the strength of the absorption near the edge is uncertain. Where that absorption is strong, the index is uncertain too, even at long wavelengths. In a magnet one shift for all transitions is crude, and those within an ion's own shell, which colour many such crystals, are missing.", "The remaining notes are on the crystal's structure and ground state.", "The magnetic order is undecided, since the lowest states are too close to rank with confidence."]}, "run_times": {"this_property": ["HSE06 single point with band energies (58 atoms, 12 k-points, bands at 6 k-points, spin-polarised): 88 s on 32 vCPUs (Intel Xeon).", "r²SCAN+rVV10 single point with independent-particle optics (58 atoms, 48 k-points, 24-point k-mesh for the optics, 304 bands, k·p interpolation between the k-points, spin-polarised): 5.5 min on 16 vCPUs (Intel Xeon).", "r²SCAN+rVV10 single point with independent-particle optics (58 atoms, 48 k-points, 1 k-point for the optics, 92 empty bands, spin-polarised): 1.9 min on 16 vCPUs (AMD EPYC).", "Together these used 2.7 vCPU-hours."]}}